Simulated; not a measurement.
{"formula": "Ti9GaAl2", "space_group": "P4/mmm", "property": "altermagnetism and spin splitting", "method": {"name": "r²SCAN", "program": "The DFT code and BoltzTraP2 26.3.1", "known_error": "Its classing of a given order agreed with a second analysis for all 137 antiferromagnets in our tests, and r²SCAN overstated the largest splitting by 40% in the one metal that we set against photoemission (Yang et al., arXiv:2405.12575)."}, "caution": "The crystal's structure or ground state is in some doubt; see the notes after the results.", "values": {"is_altermagnet": true, "largest_spin_moment_within_a_sphere_μB": 0.45, "wave_type": "d", "mean_splitting_in_the_top_1_eV_of_filled_states_eV": 0.023, "mean_splitting_in_the_bottom_1_eV_of_empty_states_eV": 0.021, "largest_spin_polarisation_of_a_current_percent": 9, "is_clearly_below_other_sorts_of_order": false, "best_other_order_less_best_altermagnet_meV_per_magnetic_atom": -4.2}, "structure": {"cell": {"a": 4.039, "c": 12.081}, "sites": [["Ti", "1a", 0, 0, 0], ["Ti", "2e", 0, 0.5, 0.5], ["Ti", "2g", 0, 0, 0.3316], ["Ti", "4i", 0, 0.5, 0.1652], ["Ga", "1c", 0.5, 0.5, 0], ["Al", "2h", 0.5, 0.5, 0.3328]], "relaxed_in": "r²SCAN", "starting_structure": "a calculated one from the Alexandria database"}, "ground_state": {"method": "r²SCAN", "program": "dft", "energy_above_hull_meV_per_atom": 24, "magnetic_order": "antiferromagnetic", "kind_of_order_is_decided_in_this_method": false}, "notes_on_the_results": {"notes": ["In the calculated order, spins are opposed in all of the Ti2–Ti2 pairs at 2.86 Å and in all of the Ti4–Ti4 pairs at 2.86 Å. An element's sites are numbered as they come in the structure. The real crystal's pattern can be another.", "It is an altermagnet, of d-wave type. No translation or inversion takes one spin's atoms to the other's, but a fourfold rotation does. So the two spins' bands are split, with a sign that changes across two surfaces through Γ. Of the orders that were searched, the best that isn't an altermagnet lies within 4 meV per magnetic atom of it, which is too close to rank. An order that alternates from cell to cell is no altermagnet. For each of the 5 distinct ways to double the cell, the one that is most like this order was also run, with no atom moved from this order's own relaxed structure. The lowest of those, which alternates across the (100) planes, lies 4.2 meV per magnetic atom lower. The energy that is given for the best other order counts the lowest of the doubled cells too.", "The splittings leave out spin–orbit coupling, and are between each band and the same band of the other spin at its k-point. A mean splitting is over a mesh of 1,009 k-points that is skewed to keep off the planes where symmetry allows no splitting. The largest splitting found in the top 1 eV of the filled states is 0.26 eV, between −0.21 and +0.05 eV from the Fermi level, at X. Bands are paired in order of energy, which understates a splitting where they cross. By BoltzTraP2, at 300 K and with one relaxation time for both spins, a current is polarised by up to 9%, one way along [0 1 0] and the other way along [1 0 0].", "The remaining notes are on the crystal's structure and ground state.", "The magnetic order is undecided, since the lowest states are too close to rank with confidence. DFT often gives a metal weak moments that the real one lacks, so this one's may not be real."]}, "run_times": {"this_property": ["r²SCAN single point with band energies (12 atoms, 432 k-points, bands at 504 k-points, spin-polarised): 89 s on 16 vCPUs (AMD EPYC).", "BoltzTraP2, band interpolation and Boltzmann transport for one spin (12 atoms, 13 bands, 203 irreducible k-points): 3 s on 16 vCPUs (AMD EPYC).", "r²SCAN single point, 8 runs (spin-polarised): from 27 s (12 atoms, 256 k-points) to 3.5 min (24 atoms, 128 k-points) on 16 vCPUs (AMD EPYC), summing to 14 min.", "Together these used 4.3 vCPU-hours."]}}